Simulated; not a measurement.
{"formula": "Na2HBO2", "space_group": "Cmcm", "property": "Bader charges", "method": {"name": "r²SCAN, with Bader's analysis of the density", "program": "our DFT code", "known_error": "In our tests on over 100 crystals, our DFT code's and VASP's mean charges of an element differed by 0.01 e in the median, and by about 0.3 e at most, in perchlorates, where our DFT code's match a calculation with all the electrons."}, "notes": ["A Bader charge is not an oxidation state: in a salt it's usually smaller, and in an alloy it also counts how the atoms share the space.", "Our own script averages the atoms' charges, and gives any maximum of the density on a bond between two like atoms of a non-metal or metalloid to those atoms.", "The remaining notes are on the crystal's structure and ground state.", "The gap in r²SCAN is typically 20 to 30% too narrow, by our tests."], "values": {"mean_charges_e": {"Na": 0.87, "H": -0.72, "B": 2.27, "O": -1.65}, "mean_basin_volumes_Å3": {"Na": 8.9, "H": 8.8, "B": 2.0, "O": 19.7}}, "structure": {"cell": {"a": 10.089, "b": 5.584, "c": 4.825}, "sites": [["Na", "8g", 0.1592, 0.1859, 0.25], ["H", "4c", 0, 0.4522, 0.25], ["B", "4c", 0, 0.6762, 0.25], ["O", "8g", 0.1209, 0.7793, 0.25]], "relaxed_in": "r²SCAN", "starting_structure": "a calculated one from the Alexandria database"}, "ground_state": {"method": "r²SCAN", "program": "our DFT code", "energy_above_hull_meV_per_atom": 72, "magnetic_order": "none"}, "run_times": {"this_property": ["Our DFT code, r²SCAN single point with Bader charges (12 atoms, 300 k-points): 18 s on 4 vCPUs (Intel Xeon)."]}}